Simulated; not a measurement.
{"formula": "PdUCl6", "space_group": "C2/m", "property": "effective masses", "method": {"name": "r²SCAN+rVV10 without spin–orbit coupling or phonons, as the bare bands' conductivity masses, averaged over each edge's carriers at 300 K", "program": "The DFT code and BoltzTraP2 26.3.1", "known_error": "We have no test on magnets or on bands as narrow as its holes', whose masses depend strongly on the functional, and whose real carriers often hop as small polarons."}, "notes": ["A carrier's mass is the harmonic mean over directions.", "The distance to the next band is the least at one k-point, among the states within 0.1 eV of the edge.", "The masses are averaged over magnetic domains.", "The moments are held in their order, which a real crystal may have lost at 300 K. Another order, even of nearly the same energy, can halve or double a heavy mass.", "Values are capped at 50 mₑ. A heavier mass is only rough, and the interpolation's noise can make it far too light.", "The magnetic cell is 4 times as large as the crystal's primitive cell. That folds the bands, so the next band can be the same one, brought from another wavevector.", "In reality an actinide's 5f bands are much changed by spin–orbit coupling and by correlation, which are left out, so the figures for any edge that is made of them are only a rough guide.", "The remaining notes are on the crystal's structure and ground state.", "A partly filled 5f shell has several states in r²SCAN, and a calculation can end in one that is up to 0.1 eV per atom above the lowest, with another gap and another ranking of the magnetic orders. In our tests against measurement, r²SCAN bound uranium's fluorides and chlorides too strongly, by 0.06 to 0.24 eV per atom, and most at its highest valences.", "The ground state's moments on uranium are the spins alone, without the orbital moments that spin–orbit coupling brings. The real moments on uranium, and their order, may be quite different, or they may vanish.", "r²SCAN puts the filled 5f levels of uranium too high and the empty ones too low, so the real gap may be much wider than r²SCAN's, as it was by 1.5 to 2 eV in our tests of three dioxides.", "r²SCAN+rVV10 can choose the wrong magnetic order, or give one to a crystal that really has none."], "caution": "Some of these results are doubtful; see the notes after them.", "values": {"electron_mass_mₑ": 2.6, "electron_masses_by_direction_mₑ": {"along c": 0.88, "along b": "over 50", "normal to the bc plane": "over 50"}, "electron_mass_within_layers_mₑ": 1.7, "electron_density_of_states_mass_mₑ": 7.9, "effective_density_of_conduction_states_at_300_K_per_cm3": 5.6e+20, "distance_to_the_next_conduction_band_of_its_spin_eV": 0.0, "hole_mass_mₑ": 7.0, "hole_masses_by_direction_mₑ": {"at 4° from c": 4.0, "at 4° from the normal to the bc plane": 6.7, "along b": 30}, "hole_mass_within_layers_mₑ": 5.1, "hole_density_of_states_mass_mₑ": 10, "effective_density_of_valence_states_at_300_K_per_cm3": 8.4e+20, "distance_to_the_next_valence_band_of_its_spin_eV": 0.0}, "structure": {"cell": {"a": 6.457, "b": 10.915, "c": 7.021, "beta": 122.88}, "sites": [["Pd", "2a", 0, 0, 0], ["U", "2c", 0, 0, 0.5], ["Cl", "4i", 0.4608, 0, 0.7304], ["Cl", "8j", 0.0005, 0.1662, 0.24]], "relaxed_in": "r²SCAN+rVV10", "starting_structure": "a calculated one from the Alexandria database"}, "ground_state": {"method": "r²SCAN+rVV10", "program": "dft", "energy_above_hull_meV_per_atom": 49, "magnetic_order": "antiferromagnetic"}, "notes_on_the_results": {"notes": ["Electrons: 0.88 mₑ along c, 51 along b and 120 normal to the bc plane, with a harmonic mean of 2.57. Within the layers the mass runs from 0.88 mₑ along c to 120 normal to the bc plane, with a harmonic mean of 1.74, or 1.72 with the heavier counted as 50. Their density-of-states mass, with all bands and valleys, is 7.90 mₑ. At the edge's own wavevector, the next band of its spin lies 0.03 eV higher. Among the states within 0.1 eV of the edge, that vertical distance falls to zero.", "HSE06 puts a band edge in another valley, so the masses may differ from these.", "The gap of these bands, 0.84 eV, is well under HSE06's, 1.82, so their edges may be other states than the real ones, or have other shapes.", "The remaining notes are on the crystal's structure and ground state.", "In its magnetic order, a distortion shifts atoms by up to 0.02 Å, which is averaged out in the structure that is given."]}, "run_times": {"this_property": ["r²SCAN+rVV10 single point with band energies, 9 runs (32 atoms, 72 k-points, spin-polarised): from 2.5 min (bands at 42 k-points) to 12 min (bands at 160 k-points) on 16 vCPUs (Intel Xeon), summing to 52 min.", "BoltzTraP2, band interpolation and Boltzmann transport (32 atoms, 32 bands, 562 irreducible k-points): 11 s on 4 vCPUs (Intel Xeon).", "Together these used 14 vCPU-hours."]}}